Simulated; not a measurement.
{"formula": "CaCrO3", "space_group": "Pnma", "property": "surface energy and band edges", "of": {"face": "(1 1 0)", "termination": "half a plane of O, with Ca at 0.19 Å beneath it as cut"}, "method": {"name": "r²SCAN+U (U = 1 eV on Cr) on a slab", "program": "dft"}, "notes": ["The cut leaves half of one plane on each side, and a face that ends in a whole plane can have very different values.", "In the slab, the orbitals that have a U started from the crystal's own filling. The free atoms were slightly shaken. The outer ions' other fillings weren't searched, and one may lie lower.", "The slab is bare and stoichiometric. A learned potential (PET-OMat) chose its cut and starting positions, from which r²SCAN+U relaxed it.", "The remaining notes are on the crystal's structure and ground state.", "r²SCAN+U can choose the wrong magnetic order, or give one to a crystal that really has none."], "caution": "Some of these results are doubtful; see the notes after them.", "values": {"surface_energy_J_per_m2": null, "ionisation_energy_eV": null, "electron_affinity_eV": null}, "structure": {"cell": {"a": 5.376, "b": 7.401, "c": 5.272}, "sites": [["Ca", "4c", 0.0398, 0.25, 0.4931], ["Cr", "4a", 0, 0, 0], ["O", "4c", 0.4861, 0.25, 0.5682], ["O", "8d", 0.2065, 0.536, 0.7178]], "relaxed_in": "r²SCAN+U (U = 1 eV on Cr)", "starting_structure": "a calculated one from the Materials Project", "slab": {"atoms": 60, "thickness_A": 13.0, "surface_cell": {"a": 5.27, "b": 9.15, "gamma": 90.0}}}, "ground_state": {"method": "r²SCAN+U", "program": "dft", "energy_above_hull_meV_per_atom": 46, "magnetic_order": "antiferromagnetic"}, "notes_on_the_results": {"notes": ["The slab, or the cell that it's set against, may not have kept the crystal's state of spins and orbitals. So its figures are unreliable, and none is given as a value.", "The cut breaks 16.6 Ca–O (2.34 to 2.59 Å) and 12.4 Cr–O (1.89 to 1.97 Å) bonds per nm², besides 4.1 Ca–O (3.00 Å) contacts, for the two new faces together.", "The remaining notes are on the crystal's structure and ground state.", "In our tests on oxides of tetravalent or pentavalent Cr, so narrow a gap in r²SCAN with a U was typically a quarter of HSE06's. So it may be several times too narrow, though the only one that we could set against measurement was too wide."], "on_the_method": {"known_error": "None applies, since it gives no value."}}, "run_times": {"this_property": ["The learned potential PET-OMat, first guess at the structure, which DFT may not use (20 atoms): 8 s on 4 vCPUs (Intel Xeon).", "The learned potential PET-OMat, screening and relaxations of candidate slabs, 4 runs: from 1.8 min (at most 96 atoms, 1 face) to 7.2 min (at most 200 atoms, 2 faces) on 16 vCPUs (Intel Xeon), summing to 16 min.", "r²SCAN+U relaxation in a fixed cell, 7 runs (spin-polarised): from 77 s (20 atoms, 168 k-points, 6 steps) to 7.7 min (60 atoms, 15 k-points, cell with vacuum, 9 steps) on 16 vCPUs, summing to 26 min.", "r²SCAN+U single point, 10 runs (spin-polarised): from 13 s (20 atoms, 180 k-points) to 4.5 min (60 atoms, 36 k-points, cell with vacuum) on 16 vCPUs (AMD EPYC), summing to 16 min.", "r²SCAN+U single point (60 atoms, 121 k-points, spin-polarised, cell with vacuum): 8.7 min on 32 vCPUs (AMD EPYC).", "r²SCAN+U single point with band energies, 2 runs (spin-polarised): 16 s (20 atoms, 96 k-points, bands at 1 k-point) and 4.5 min (60 atoms, 36 k-points, bands at 38 k-points, cell with vacuum) on 16 vCPUs (AMD EPYC).", "r²SCAN+U single point with band energies (20 atoms, 32 k-points, bands at 1 k-point, spin-polarised): 20 s on 4 vCPUs (AMD EPYC).", "HSE06 single point with band energies (20 atoms, 32 k-points, bands at 2 k-points, spin-polarised): 78 s on 16 vCPUs (AMD EPYC).", "HSE06 single point (40 atoms, 12 k-points, spin-polarised, cell with vacuum): 1.9 h on 16 vCPUs (AMD EPYC).", "Together these used 53 vCPU-hours.", "These runs were for 3 cuts of its faces together."]}}